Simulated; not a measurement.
{"formula": "CaS", "space_group": "Fm-3m", "property": "relaxed structure and ground state", "method": {"name": "r²SCAN+D4", "program": "dft", "in_general": "The crystal is relaxed with density functional theory in a plane-wave PAW code, using r²SCAN+D4, with spin. That is r²SCAN, a meta-GGA functional, with the D4 correction for dispersion forces. DFT starts from a learned potential's guess (PET-MAD or PET-OMat) where that lies near the starting structure, and from the starting structure too where the guess goes far. A few collinear magnetic orders are tried wherever a moment survives, and the relaxation keeps the starting symmetry unless such an order lowers it. All this is at 0 K, for perfectly ordered crystals, without zero-point energy, spin–orbit coupling or a Hubbard U. D4 adds an attraction between pairs of atoms, whose strength goes by their elements, their numbers of neighbours and their estimated charges, and a term for triples. For many elements the pairs' strength can change abruptly with the number of neighbours, which put steps of up to 40 meV per atom in the energies of their measured crystals as we scaled the cells. Such steps turned up with Be, Na, Mg, K, Ca, Cr, Mn, Fe, Co, Ni, Rb, Sr, Tc, Ru, Pd, In, Sn, Cs, Ba, Eu, Re, Os, Tl and Pb, though seldom with some of them. Smaller ones, of up to about 7 meV per atom, also turned up with some of the other elements, most often Mo and W."}, "notes": ["The dispersion term of r²SCAN+D4 can change abruptly with an atom's number of neighbours. As we scaled measured crystals' cells, this put steps of up to 25 meV per atom in the energies of some with Ca. We didn't check this crystal or its elements' references for such a step. One could make its cell and energy wrong."], "structure": {"cell": {"a": 5.679}, "sites": [["Ca", "4a", 0, 0, 0], ["S", "4b", 0.5, 0.5, 0.5]], "relaxed_in": "r²SCAN+D4", "starting_structure": "a measured one from the Crystallography Open Database", "before_relaxation": {"space_group": "Fm-3m", "cell": {"a": 5.69}, "sites": [["Ca", "4a", 0, 0, 0], ["S", "4b", 0.5, 0.5, 0.5]]}}, "values": {"volume_Å3_per_atom": 22.89, "density_g_per_cm3": 2.62, "formation_energy_eV_per_atom": -2.468, "band_gap_eV": 2.78, "least_direct_gap_eV": 3.61, "magnetic_order": "none"}, "measured": ["Measured at an unlisted temperature: a = 5.690 Å (Wyckoff, Crystal Structures, volume 1, 1963; COD 9008606). The relaxed volume is 0.6% smaller."], "notes_on_the_results": {"notes": ["Relaxed CaS: space group Fm-3m, 2 atoms in the primitive cell, 22.89 Å³ per atom, 2.62 g/cm³", "Neighbours: Ca has 6 S at 2.84 Å [CaS₆ octahedron]. S has 6 Ca at 2.84 Å.", "Formation energy: −2.468 eV per atom, from fcc Ca (space group Fm-3m) and orthorhombic S₈ (space group Fddd).", "Magnetism: no moments survive from a start with parallel spins.", "Band gap (r²SCAN+D4): 2.78 eV, indirect, from Γ to X. The least direct gap is 3.61 eV, at X."]}, "run_times": {"this_calculation": ["r²SCAN+D4 single point, 2 runs (2 atoms): 1 s (9×9×9 k-mesh) and 2 s (6×6×6 k-mesh, spin-polarised) on 4 vCPUs (AMD EPYC).", "r²SCAN+D4 relaxation (2 atoms, 6×6×6 k-mesh, 4 steps): 6 s on 4 vCPUs (Intel Xeon).", "r²SCAN+D4 single point with band energies, 2 runs (2 atoms, 6×6×6 k-mesh): 1 s (bands at 52 k-points) and 1 s (bands at 5 k-points) on 4 vCPUs.", "Together these used 44 vCPU-seconds."]}}